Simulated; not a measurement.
{"formula": "BaCuScS3", "space_group": "Cmcm", "property": "point defect", "of": {"defect": "Cu on Sc's site"}, "method": {"name": "HSE06 supercell at one k-point, with the atoms held where r²SCAN left them after a search in PBEsol, and corrected for its size", "program": "VASP 6.6.1, with our DFT code for the band gap and the permittivities, and pydefect 0.10.1 for the correction", "known_error": "This sort of defect wasn't checked systematically, but donors' levels deeper than 0.1 eV were 0.3 eV from measured ones on average, and anion vacancies' 0.5 eV; it binds localised holes less deeply than our study in r²SCAN, by up to 2 eV in the widest gaps."}, "notes": ["Charges from 0 to −4 were calculated, in a supercell of 60 atoms whose images lie 9.8 Å apart. There, at one mean-value k-point, away from Γ, VASP relaxed 19 defect structures with PBEsol, and then, with r²SCAN, the best at each charge that the defect held. A relaxation stops, often at its first step in the second functional, once it is predicted to gain under 4 meV more in the first or 8 meV in the second, and that gain is counted. One that runs out of steps may have up to 50 meV left. The size correction (after Kumagai and Oba) uses a static permittivity of 13.6 to 19.8 by axis.", "VASP then ran HSE06 on four of the defect's structures and on the perfect cell, with the atoms held. Those are the states that were stable in r²SCAN or might become so, with any other spin that lay lowest in PBEsol but that neither of the two could hold, and the hybrid hasn't tested any other charge. The valence-band top is the perfect cell's highest level, moved by r²SCAN's step from its k-point to the true top, and the gap of 1.8 eV is HSE06's by our DFT code.", "Each charge's spin was chosen at a k-point that splits degenerate levels, and in PBEsol unless another came close there, so a higher one may be the true one. Only the nearest neighbours are listed, so longer bonds may be left out.", "The remaining notes are on the crystal's structure and ground state.", "r²SCAN puts Cu's and Ag's filled d levels too high, so such a compound's gap is typically 0.6 to 1.1 eV too narrow, and can close."], "caution": "Some of these results are doubtful; see the notes after them.", "structure": {"cell": {"a": 3.894, "b": 13.446, "c": 9.804}, "sites": [["Ba", "4c", 0, 0.256, 0.25], ["Cu", "4c", 0, 0.5329, 0.25], ["Sc", "4a", 0, 0, 0], ["S", "4c", 0, 0.9375, 0.25], ["S", "8f", 0, 0.3732, 0.5544]], "relaxed_in": "r²SCAN", "starting_structure": "a calculated one from the Materials Project"}, "values": {"host_band_gap_eV": 1.77, "stable_charges": [0, -1, -2], "further_charges_may_be_stable": true, "transition_levels": [{"charges": "0/-1", "above_valence_band_eV": 0.02, "below_conduction_band_eV": 1.75}, {"charges": "-1/-2", "above_valence_band_eV": 0.59, "below_conduction_band_eV": 1.18}]}, "ground_state": {"method": "r²SCAN", "program": "our DFT code", "energy_above_hull_meV_per_atom": 0, "magnetic_order": "none"}, "notes_on_the_results": {"notes": ["As the Fermi level rises through the gap, the defect's charge goes from 0 to −1, then −2. (0/−1) lies 0.02 eV above the valence-band top and 1.75 eV below the conduction-band bottom. (−1/−2) lies 0.59 eV above the valence-band top and 1.18 eV below the conduction-band bottom. No positive state was found to be stable in the gap.", "Counting from the valence-band top, the study from r²SCAN's energies, in the same gap, has (0/−1) unsettled at 0.49 eV; (−1/−2) at 0.75 eV. That study's energy at a charge of −1 isn't plain r²SCAN's, whose self-interaction tends to spread a carrier. The trapped hole's energy is taken from its orbital, as calculated in the same structure without that carrier.", "At a charge of −2, it has 3 S at 2.24 to 2.32 Å and 2 Cu at 2.50 to 3.01 Å, where Sc had 6 S at 2.59 to 2.64 Å and 4 Cu at 3.16 Å (of which 2 Cu are now 3.65 to 4.08 Å away and 3 S are now 3.14 to 3.69 Å away), and lies 1.1 Å off the site. At a charge of −1, with one unpaired electron and 52% of the atoms' spin on one Cu, it has 5 S at 2.49 to 2.59 Å and 3 Cu at 2.98 to 3.24 Å, where Sc had 6 S at 2.59 to 2.64 Å and 4 Cu at 3.16 Å (of which 1 Cu is now 3.42 Å away and 1 S is now 3.22 Å away), and lies 0.3 Å off the site. At a charge of 0, with two unpaired electrons, it has 6 S at 2.46 to 2.94 Å and 4 Cu at 3.06 to 3.29 Å, where Sc had 6 S at 2.59 to 2.64 Å and 4 Cu at 3.16 Å.", "With self-interaction taken out, the study in r²SCAN traps a hole 0.75 eV from the valence-band top, at a charge of −1. Methods can differ by half an eV or more on such a carrier, even on one structure.", "Where Cu has a partly filled d or f shell, its levels are less sure, since its structures and spins come from semilocal functionals, and a hybrid too can misplace such a shell. No run was made at a positive charge, since the search stops where PBEsol shows no level of the defect's own for more holes, so such a state isn't ruled out."]}, "run_times": {"this_property": ["Our DFT code, r²SCAN single point (12 atoms, 48 k-points): 8 s on 4 vCPUs (AMD EPYC).", "Our DFT code, HSE06 single point with band energies (12 atoms, 81 k-points, bands at 1 k-point): 2.0 min on 16 vCPUs (AMD EPYC).", "Our DFT code, r²SCAN single point with band energies (12 atoms, 96 k-points, bands at 4 k-points): 14 s on 4 vCPUs (AMD EPYC).", "Our DFT code, r²SCAN DFPT Γ-point phonons, permittivity and Born charges with their ground state (12 atoms, 96 k-points, further k-points of its own for the field's response): 51 s on 16 vCPUs (AMD EPYC).", "pydefect, finite-size charge corrections, 30 runs: 2 to 7 s each on 4 vCPUs, summing to 91 s.", "Its runs, timed or not, include those on the perfect crystal, and the semilocal search for the defect's structures."]}}